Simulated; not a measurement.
{"formula": "AlAs", "space_group": "F-43m", "property": "a first look at the phonon spectrum and its stability", "method": {"name": "harmonic phonons in a learned potential, starting from the crystal as relaxed in r²SCAN", "program": "the learned potential PET-OMAD", "settings": {"potential": "PET-OMAD"}, "run_in": "PET-OMAD", "by_quantity": ["standard entropy: PET-OMAD, harmonic, on a structure that the potential relaxed and DFT didn't, at 298 K", "heat capacity: PET-OMAD, harmonic, at constant volume, on a structure that the potential relaxed and DFT didn't, at 298 K", "highest phonon at Γ without LO–TO splitting: PET-OMAD, harmonic, on a structure that the potential relaxed and DFT didn't"], "in_general": "The potential, and not DFT, relaxes the crystal. Force constants come from moving each atom in a supercell. A potential has no electric fields or spins, so the LO–TO splitting is missing. In PET-MAD, 14 of 217 non-magnetic crystals known at room temperature have imaginary modes, and nine in ten of the stable ones' entropies lie within 8% of measured ones (CRC Handbook; Robie and Hemingway, 1995). The potential gives the forces, and no DFT is run. Our own scripts relax the crystal, and find the force constants and frequencies at the calculated wavevectors. phonopy interpolates, and the scripts sum over its modes."}, "notes": ["Dispersion: every mode's frequency in cm⁻¹ along three lines from Γ, in the reciprocal axes of the conventional cell, up to the wave that doubles the primitive cell. A point with * is interpolated."], "structure": {"cell": {"a": 5.678}, "sites": [["Al", "4a", 0, 0, 0], ["As", "4c", 0.25, 0.25, 0.25]], "relaxed_in": "r²SCAN", "starting_structure": "a measured one from the Crystallography Open Database"}, "values": {"has_no_imaginary_phonon_by_a_learned_potential": true, "lowest_optical_phonon_at_Γ_(negative_if_imaginary)_by_a_learned_potential_in_cm⁻¹": 350, "highest_phonon_at_Γ_without_the_LO_shift_by_a_learned_potential_in_cm⁻¹": 350, "lowest_phonon_among_the_waves_that_double_the_cell_(negative_if_imaginary)_by_a_learned_potential_in_cm⁻¹": 66, "most_imaginary_phonon_(negative_or_0_if_there_is_none)_by_a_learned_potential_in_cm⁻¹": 0, "top_of_the_phonon_spectrum_by_a_learned_potential_in_cm⁻¹": 384, "mean_phonon_frequency_by_a_learned_potential_in_cm⁻¹": 228, "ratio_of_the_lowest_phonon_gap's_upper_edge_to_its_lower_(1_if_there_is_no_gap)_by_a_learned_potential": 1.52, "zero-point_energy_by_a_learned_potential_in_meV_per_atom": 42.4, "vibrational_entropy_at_298_K_by_a_learned_potential_in_J/(K·mol_of_atoms)": 28.3, "harmonic_heat_capacity_at_298_K_by_a_learned_potential_in_J/(K·mol_of_atoms)": 22.1}, "notes_on_the_results": {"notes": ["Harmonic phonons in the learned potential PET-OMAD, which learned PBEsol, from moving each atom in a supercell at least 16 Å across. The potential itself relaxed the crystal, to 22.89 Å³ per atom, and every value here is for that structure, which DFT didn't relax. The potential has no electric fields, so a polar insulator's LO–TO splitting is missing, and the top of its spectrum may be too low.", "Stability: no mode is imaginary at the wavevectors that were calculated, and the interpolation finds none between them, though it can miss a weak instability to a uniform strain.", "At Γ the optical modes are at 350 (×3) cm⁻¹. The whole spectrum's top is 384 cm⁻¹.", "On the zone's boundary, where a wave doubles the cell, the lowest mode at each point is 66 cm⁻¹ at L and 88 cm⁻¹ at X. The softest has 74% of its kinetic energy on As and 26% on Al, and moves the atoms mostly across the wavevector.", "Branches, with each element's share of their kinetic energy: 3 from 0 to 207 cm⁻¹ (80% As, 20% Al); 3 from 313 to 384 cm⁻¹ (80% Al, 20% As). The gap between them is 106 cm⁻¹ wide, and the frequency of its upper edge is 1.52 times that of its lower edge.", "The mean frequency is 228 cm⁻¹. By element it is 290 for Al and 166 for As. At 298 K the root-mean-square displacement along one axis is 0.102 Å for Al and 0.095 Å for As.", "The zero-point energy is 42.4 meV per atom, and the vibrational free energy, with it, is −1 meV per atom at 298 K, −118 at 600 K and −331 at 1000 K. At 298 K the entropy is 28.3 and the heat capacity at constant volume 22.1 J/(K·mol of atoms), which is 89% of 3R. These leave out anharmonicity, thermal expansion and any part of the electrons or spins.", "Along (ζ, 0, 0), ζ = 0: 0 (×3), 350 (×3); ζ = 1/4*: 44 (×2), 76, 344 (×2), 367; ζ = 1/2: 78 (×2), 141, 328 (×2), 384; ζ = 3/4*: 90 (×2), 188, 319 (×2), 379; ζ = 1: 88 (×2), 207, 320 (×2), 374.", "Along (ζ, ζ, 0), ζ = 0: as above; ζ = 1/4*: 44, 69, 107, 343, 344, 368; ζ = 1/2: 81, 118, 169, 327, 331, 349; ζ = 3/4*: 93, 122, 192, 316, 323, 350; ζ = 1: 88 (×2), 207, 320 (×2), 374.", "Along (ζ, ζ, ζ), ζ = 0: as above; ζ = 1/8*: 31 (×2), 74, 347 (×2), 362; ζ = 1/4: 56 (×2), 139, 340 (×2), 374; ζ = 3/8*: 66 (×2), 185, 337 (×2), 366; ζ = 1/2: 66 (×2), 204, 337 (×2), 356."]}, "run_times": {"this_calculation": ["The learned potential PET-OMAD, relaxation, and finite-displacement phonons in a supercell (128 atoms, 12 displacements): 13 s on 4 vCPUs (AMD EPYC).", "phonopy, phonon spectrum and thermal properties from given force constants (2 atoms): 2 s on 4 vCPUs (AMD EPYC).", "phonopy, phonon dispersion from given force constants (2 atoms): 1 s on 4 vCPUs (AMD EPYC).", "Together these used 64 vCPU-seconds."]}}